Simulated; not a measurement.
{"series": "Guests put into the same voids of amorphous Ti₄₇N₃₃O₂₀, in which only the guest changes", "guest": "Ga", "host": "amorphous Ti₄₇N₃₃O₂₀", "what": "One extra Ga atom, put in turn into each cell's roomiest void and the roomiest that lies 4.5 Å or more from that, and the lowest way that was found out of the place in which it comes to rest. That can be the site of a host atom, which it has pushed away. These are single hops, often uphill or with neighbours moving too, and not a path across the film.", "method": "Plane-wave PAW DFT in our DFT code, in neutral cells at the host's own lattice, with a Gaussian smearing of 0.1 eV and no vibrational terms. r²SCAN relaxed the atoms to about 0.025 eV/Å, and ran climbing-image elastic bands to 0.06, at the one k-point (¼, ¼, ¼) and without the program's default test that a top has only one unstable direction. Its energies are single points with a search for lower electronic states, on a shifted 2×2×2 mesh, with a smooth cutoff centred on 540 eV, and are extrapolated to no smearing. PBEsol and RPBE have the same structures, scaled to the host's volume in that functional, with no relaxation or search of their own, so a very low barrier can come out negative. They start from r²SCAN's state, or for a foreign guest from V to Ni afresh, with a moment on it.", "search": "The learned potential PET-MAD-S 1.6 let the guest fall, up to six times, to any lower state that it found within 2 Å or behind a barrier under 0.3 eV. It then pulled it in up to 16 directions until it rested in a well 2 Å or more away, and relaxed up to six of those paths. r²SCAN ran up to four of the lowest. From r²SCAN's start, another learned potential then made bands to up to 32 points around the guest, and r²SCAN ran up to three of the lowest. Where r²SCAN met a lower start, both searches proposed again from there, for up to six rounds in all. r²SCAN's lowest band from the last start that moves the guest 1.8 Å or more is given, with any that ends in a well preferred. In 3 of the voids a like guest's result pointed to a much lower path or site, so its path, or its whole structure with this guest in its place, was tried too, with more rounds from any lower start. ", "definitions": "The solution energy is the cell's with the guest, less the host's and that of an atom of the guest's element. Where the host relaxed to a lower state once the guest was taken out, that state is the reference (host_settled_by_eV). The barrier is the path's top over its start, and the top over the element is the sum of those two. Any settling of the glass along the path counts in its top and end. An element's reference is its crystal, relaxed in each functional: orthorhombic (α) Ga. A rate is (kT/h) exp(−barrier/kT), with that prefactor assumed, for a guest that is already at the start. It ignores the hop back, and so is no rate of diffusion. Neighbours lie within 0.45 Å of the sum of the two covalent radii. Charges and volumes are Bader's, and are null where the program warned of unstable basins at or beside the guest, and for Be, whose charges proved erratic. Moments are Hirshfeld's, and in a host that is otherwise no magnet a small one on the cell alone may be an artefact. atoms_near lists those within 3.6 Å of the guest, by their x, y and z from it in Å. band is at the one k-point, and gives each image's distance of the guest from its start in Å, and its energy in eV. Of the other bands, an unfinished one was usually stopped as too high, so its top is no saddle, and one to no well ends under 0.05 eV below its top. band's_warnings are the program's own codes. estimated_change_at_a_relaxed_volume_eV comes from the pressures and the bulk modulus, and isn't included in any value.", "lab_check": "This missed its check. It rests on three loose measurements of Cu's activation energy, with a mark of 25% on average. The last probably includes the energy of solution, and our mean top over the element is 58% under it. We found no value that we could use for amorphous Ta–N, Ta–Si–N, Ti–Si–N, W–N or a carbide. In 32 scored cases in metallic glasses the same barrier was on average 53% off, and too low in all. So these single hops' barriers and rates shouldn't be taken for those of long-range diffusion. No solution energy was checked.", "known_errors": "Sites differ, so in nitrides and carbides a case's mean solution energy has a standard error of about 0.24 eV (34% of its typical size), and its mean barrier one of 0.23 eV (18%). In other hosts those are 0.16 eV (26%) and 0.18 eV (16%). A missed path leaves a barrier too high, and a missed site leaves a solution energy too high and usually its barrier too low. A settling of the glass that no run exposed counts as binding, and leaves a solution energy too low. The later rounds of the search lowered the first round's top by over 0.1 eV in 161 of 791 voids. In 5% of hops the motion across the top is chiefly the host's, so the barrier of the guest's own step may differ. In 15 cases, a search twice as hard from another seed moved 90 solution energies by a mean of 0.24 eV (31% of their mean size): 22 down and 14 up by over 0.1 eV, and at worst by 2.0. It moved 88 barriers by a mean of 0.29 eV (22% of their mean size): 22 down and 24 up by over 0.1 eV, and at worst by 2.5. It moved those 15 cases' mean barriers by a mean of 0.16 eV (12% of their mean size). Going from the one k-point to the mesh moved 1309 barriers of voids and vacancies by a mean of 0.05 eV (5% of their mean size), and a 3×3×3 mesh then moved 16 voids' barriers by a mean of 0.02 eV (1% of their mean size). VASP's r²SCAN, on the same structures, differed from 23 barriers by a mean of 0.005 eV (0.5% of their mean size). The test of a top's order left 13 voids' barriers unchanged, 12 of them in metallic glasses. Three more, in trial cells of nitrides, gave no comparison, as the repeat found a lower start. No larger cell was tried.", "the_host": {"cells": "3 periodic cells with no surface, chosen from four or five for a low energy and no strong Bragg peak, though so small a cell can be partly ordered or demixed. Learned potentials quenched them from the melt (NEP89, under 1 GPa, at about 400 K/ps; PET-MAD-S 1.6 at about 700 K/ps), with springs to keep hot anions from pairing. The learned PET-MAD-S 1.6 annealed each briefly and kept whichever of 400 or more local disturbances, swaps of unlike atoms among them, lowered it, and r²SCAN relaxed it to about zero stress. Such a glass can still settle further, and a deposited film can be more porous, less pure or crystalline.", "atoms_in_a_cell": {"N": 40, "O": 24, "Ti": 56}, "in_r²SCAN_without_spin": {"density_g_cm3": 4.66, "one_cell's_rough_bulk_modulus_GPa": 180, "states_at_the_Fermi_level_per_eV_and_atom": 0.39, "mean_Bader_charges_e": {"N": -1.72, "O": -1.32, "Ti": 1.79}}}, "over_the_voids": {"solution_energy_eV": {"count": 6, "mean": {"r²SCAN": 1.47, "PBEsol": 1.2, "RPBE": 1.7}, "r²SCAN's_range": [0.67, 2.37], "r²SCAN's_standard_error": 0.28, "methods'_agreement_beyond_0.05_eV": {"on_each_member's_sign": {"agree": 6, "disagree": 0}, "on_each_pair's_order": {"agree": 13, "disagree": 0, "too_close_to_tell": 2}}}, "barrier_eV": {"count": 6, "mean": {"r²SCAN": 1.0, "PBEsol": 0.99, "RPBE": 0.84}, "r²SCAN's_range": [0.5, 2.11], "r²SCAN's_standard_error": 0.25, "methods'_agreement_beyond_0.05_eV": {"on_each_member's_sign": {"agree": 6, "disagree": 0}, "on_each_pair's_order": {"agree": 12, "disagree": 0, "too_close_to_tell": 3}}}, "top_over_the_element_eV": {"count": 6, "mean": {"r²SCAN": 2.47, "PBEsol": 2.18, "RPBE": 2.54}, "r²SCAN's_range": [1.58, 3.04], "r²SCAN's_standard_error": 0.23, "methods'_agreement_beyond_0.05_eV": {"on_each_member's_sign": {"agree": 6, "disagree": 0}, "on_each_pair's_order": {"agree": 14, "disagree": 0, "too_close_to_tell": 1}}}}, "voids": [{"cell": 1, "solution_energy_eV": {"r²SCAN": 1.5, "PBEsol": 1.09, "RPBE": 1.76}, "barrier_eV": {"r²SCAN": 0.5, "PBEsol": 0.51, "RPBE": 0.35}, "top_over_the_element_eV": {"r²SCAN": 1.99, "PBEsol": 1.6, "RPBE": 2.11}, "end_over_start_eV": {"r²SCAN": -1.17, "PBEsol": -1.3, "RPBE": -0.95}, "log10_of_the_hop's_rate_per_s": {"100 °C": {"r²SCAN": 6.2, "PBEsol": 6.0, "RPBE": 8.2, "spread": 2.2}, "400 °C": {"r²SCAN": 9.4, "PBEsol": 9.3, "RPBE": 10.5, "spread": 1.2}}, "in_r²SCAN": {"start's_distance_from_the_void_Å": 2.3, "at_the_start": {"neighbours": {"N": {"count": 3, "shortest_Å": 1.89, "mean_Å": 1.94}, "O": {"count": 1, "shortest_Å": 1.86, "mean_Å": 1.86}, "Ti": {"count": 4, "shortest_Å": 2.71, "mean_Å": 2.92}}, "charge_e": 1.67, "volume_Å³": 9.4, "moment_μB": 0.0, "cell's_moment_μB": 0.5}, "host_atoms_displaced_over_1_Å_at_the_start": {"N": 1, "O": 2, "Ti": 1}, "rise_in_the_cell's_pressure_on_insertion_GPa": 1.58, "estimated_change_at_a_relaxed_volume_eV": {"solution_energy": -0.05, "barrier": -0.02}, "at_the_top": {"neighbours": {"N": {"count": 2, "shortest_Å": 1.93, "mean_Å": 2.11}, "O": {"count": 1, "shortest_Å": 1.91, "mean_Å": 1.91}, "Ti": {"count": 5, "shortest_Å": 2.64, "mean_Å": 2.89}}, "charge_e": 0.94, "volume_Å³": 13.8, "moment_μB": 0.0, "cell's_moment_μB": 0.1}, "moving_most_across_the_top": "the guest", "at_the_end": {"neighbours": {"N": {"count": 2, "shortest_Å": 2.0, "mean_Å": 2.07}, "O": {"count": 1, "shortest_Å": 2.16, "mean_Å": 2.16}, "Ti": {"count": 8, "shortest_Å": 2.6, "mean_Å": 2.92}}, "charge_e": 0.56, "volume_Å³": 14.1, "moment_μB": 0.0, "cell's_moment_μB": 0.1}, "jump_Å": 2.24, "neighbours_left_behind": 6, "other_atoms_that_moved_over_1_Å": ["Ti 1.7", "N 1.5", "N 1.3", "Ti 1.3"], "band": [[0.0, 0.0], [0.7, 0.52], [1.5, 0.18], [1.9, 0.0], [2.0, -0.1], [2.0, -0.34], [2.1, -0.93], [2.1, -1.2], [2.1, -1.06], [2.2, -1.08], [2.2, -1.11]], "band's_warnings": ["neb_end_point"], "other_bands'_tops_eV": ["0.52", "1.57 (unfinished)"], "moved_with_spin": false, "rise_in_the_cell's_pressure_from_start_to_top_GPa": 0.22}}, {"cell": 1, "doubts": ["Some of these results are doubtful; see the notes after them."], "solution_energy_eV": {"r²SCAN": 0.67, "PBEsol": 0.36, "RPBE": 0.87}, "barrier_eV": {"r²SCAN": 0.92, "PBEsol": 1.07, "RPBE": 0.85}, "top_over_the_element_eV": {"r²SCAN": 1.58, "PBEsol": 1.43, "RPBE": 1.72}, "end_over_start_eV": {"r²SCAN": 0.57, "PBEsol": 0.72, "RPBE": 0.44}, "log10_of_the_hop's_rate_per_s": {"100 °C": {"r²SCAN": 0.5, "PBEsol": -1.5, "RPBE": 1.4, "spread": 2.9}, "400 °C": {"r²SCAN": 6.3, "PBEsol": 5.1, "RPBE": 6.8, "spread": 1.7}}, "host_settled_by_eV": {"r²SCAN": 0.57}, "in_r²SCAN": {"start's_distance_from_the_void_Å": 0.4, "at_the_start": {"neighbours": {"N": {"count": 1, "shortest_Å": 2.15, "mean_Å": 2.15}, "Ti": {"count": 7, "shortest_Å": 2.45, "mean_Å": 2.82}}, "charge_e": -0.58, "volume_Å³": 22.1, "moment_μB": 0.0}, "host_atoms_displaced_over_1_Å_at_the_start": {"N": 1, "O": 4, "Ti": 2}, "rise_in_the_cell's_pressure_on_insertion_GPa": 0.3, "estimated_change_at_a_relaxed_volume_eV": {"solution_energy": 0.03, "barrier": 0.07}, "at_the_top": {"neighbours": {"N": {"count": 1, "shortest_Å": 1.96, "mean_Å": 1.96}, "O": {"count": 1, "shortest_Å": 2.2, "mean_Å": 2.2}, "Ti": {"count": 6, "shortest_Å": 2.49, "mean_Å": 2.73}}, "charge_e": 0.0, "volume_Å³": 18.9, "moment_μB": 0.0, "cell's_moment_μB": 0.5}, "moving_most_across_the_top": "O, 2.7 Å from the guest", "at_the_end": {"neighbours": {"N": {"count": 1, "shortest_Å": 2.08, "mean_Å": 2.08}, "O": {"count": 1, "shortest_Å": 2.07, "mean_Å": 2.07}, "Ti": {"count": 5, "shortest_Å": 2.49, "mean_Å": 2.81}}, "charge_e": 0.17, "volume_Å³": 17.9, "moment_μB": 0.0, "cell's_moment_μB": 1.3}, "jump_Å": 3.25, "neighbours_left_behind": 5, "other_atoms_that_moved_over_1_Å": ["O 1.7", "N 1.1"], "band": [[0.0, 0.0], [0.4, 0.07], [0.7, 0.17], [0.6, 0.09], [1.2, 0.24], [1.8, 0.44], [2.5, 0.87], [2.9, 0.97], [3.1, 0.91], [3.1, 0.7], [3.2, 0.61]], "other_bands'_tops_eV": ["1.84", "0.78 (to no well)", "0.86 (to no well)", "1.19 (unfinished)"], "proposed_paths_that_gave_no_band": 1, "moved_with_spin": false, "rise_in_the_cell's_pressure_from_start_to_top_GPa": 1.02}, "notes_on_the_results": {"doubts": ["The host settled by 0.6 eV around this guest, so its cell is no longer quite the one that other guests met."]}}, {"cell": 2, "took_the_site_of_a_host_atom": "O", "doubts": ["Some of these results are doubtful; see the notes after them."], "barrier_eV": {"r²SCAN": 0.61, "PBEsol": 0.5, "RPBE": 0.63}, "end_over_start_eV": {"r²SCAN": 0.58, "PBEsol": 0.49, "RPBE": 0.62}, "log10_of_the_hop's_rate_per_s": {"100 °C": {"r²SCAN": 4.6, "PBEsol": 6.2, "RPBE": 4.4, "spread": 1.8}, "400 °C": {"r²SCAN": 8.6, "PBEsol": 9.4, "RPBE": 8.5, "spread": 0.9}}, "in_r²SCAN": {"start's_distance_from_the_void_Å": 1.8, "at_the_start": {"neighbours": {"N": {"count": 1, "shortest_Å": 1.93, "mean_Å": 1.93}, "Ti": {"count": 6, "shortest_Å": 2.38, "mean_Å": 2.63}}, "charge_e": -0.48, "volume_Å³": 19.5, "moment_μB": 0.0}, "host_atoms_displaced_over_1_Å_at_the_start": {"N": 1, "O": 3}, "rise_in_the_cell's_pressure_on_insertion_GPa": 2.02, "estimated_change_at_a_relaxed_volume_eV": {"solution_energy": -0.09, "barrier": 0.02}, "at_the_top": {"neighbours": {"N": {"count": 2, "shortest_Å": 2.01, "mean_Å": 2.05}, "Ti": {"count": 6, "shortest_Å": 2.55, "mean_Å": 2.77}}, "charge_e": 0.11, "volume_Å³": 17.6, "moment_μB": 0.0, "cell's_moment_μB": 0.8}, "moving_most_across_the_top": "the guest", "at_the_end": {"neighbours": {"O": {"count": 1, "shortest_Å": 2.1, "mean_Å": 2.1}, "Ti": {"count": 7, "shortest_Å": 2.5, "mean_Å": 2.82}}, "charge_e": -0.27, "volume_Å³": 18.9, "moment_μB": 0.0}, "jump_Å": 2.05, "neighbours_left_behind": 5, "other_atoms_that_moved_over_1_Å": [], "band": [[0.0, 0.0], [0.0, 0.07], [0.1, 0.12], [0.5, 0.39], [1.0, 0.66], [1.5, 0.55], [2.0, 0.57]], "band's_warnings": ["neb_end_point"], "other_bands'_tops_eV": ["1.40 (unfinished)", "1.40 (unfinished)", "1.51 (unfinished)"], "moved_with_spin": false, "rise_in_the_cell's_pressure_from_start_to_top_GPa": -0.23}, "notes_on_the_results": {"doubts": ["The end lies under 0.05 eV below the top, on the band or in the single points, so the guest may fall straight back."]}}, {"cell": 2, "barrier_eV": {"r²SCAN": 0.67, "PBEsol": 0.72, "RPBE": 0.6}, "end_over_start_eV": {"r²SCAN": 0.35, "PBEsol": 0.29, "RPBE": 0.3}, "log10_of_the_hop's_rate_per_s": {"100 °C": {"r²SCAN": 3.9, "PBEsol": 3.2, "RPBE": 4.8, "spread": 1.6}, "400 °C": {"r²SCAN": 8.2, "PBEsol": 7.8, "RPBE": 8.7, "spread": 0.9}}, "in_r²SCAN": {"start's_distance_from_the_void_Å": 0.6, "at_the_start": {"neighbours": {"O": {"count": 1, "shortest_Å": 1.97, "mean_Å": 1.97}, "Ti": {"count": 8, "shortest_Å": 2.53, "mean_Å": 2.88}}, "charge_e": -0.29, "volume_Å³": 19.4, "moment_μB": 0.0}, "host_atoms_displaced_over_1_Å_at_the_start": {"N": 2}, "rise_in_the_cell's_pressure_on_insertion_GPa": 0.68, "estimated_change_at_a_relaxed_volume_eV": {"solution_energy": -0.01, "barrier": -0.02}, "at_the_top": {"neighbours": {"Ti": {"count": 6, "shortest_Å": 2.46, "mean_Å": 2.72}}, "charge_e": -0.64, "volume_Å³": 21.3, "moment_μB": 0.0}, "moving_most_across_the_top": "the guest", "at_the_end": {"neighbours": {"N": {"count": 1, "shortest_Å": 2.23, "mean_Å": 2.23}, "Ti": {"count": 7, "shortest_Å": 2.45, "mean_Å": 2.8}}, "charge_e": -0.5, "volume_Å³": 20.6, "moment_μB": 0.0}, "jump_Å": 2.27, "neighbours_left_behind": 5, "other_atoms_that_moved_over_1_Å": ["N 1.4", "O 1.3"], "band": [[0.0, 0.0], [0.2, 0.22], [0.4, 0.26], [0.9, 0.17], [0.8, 0.33], [0.9, 0.22], [1.2, 0.25], [1.6, 0.67], [2.0, 0.56], [2.2, 0.45], [2.3, 0.31]], "other_bands'_tops_eV": ["0.67", "0.78", "1.05 (unfinished)", "1.05 (unfinished)"], "moved_with_spin": false, "rise_in_the_cell's_pressure_from_start_to_top_GPa": 0.54}}, {"cell": 3, "solution_energy_eV": {"r²SCAN": 0.8, "PBEsol": 0.8, "RPBE": 1.19}, "barrier_eV": {"r²SCAN": 2.11, "PBEsol": 1.91, "RPBE": 1.72}, "top_over_the_element_eV": {"r²SCAN": 2.91, "PBEsol": 2.71, "RPBE": 2.9}, "end_over_start_eV": {"r²SCAN": 0.7, "PBEsol": 0.46, "RPBE": 0.37}, "log10_of_the_hop's_rate_per_s": {"100 °C": {"r²SCAN": -15.7, "PBEsol": -12.9, "RPBE": -10.3, "spread": 5.4}, "400 °C": {"r²SCAN": -2.7, "PBEsol": -1.1, "RPBE": 0.3, "spread": 3.0}}, "in_r²SCAN": {"start's_distance_from_the_void_Å": 0.8, "at_the_start": {"neighbours": {"O": {"count": 1, "shortest_Å": 2.32, "mean_Å": 2.32}, "Ti": {"count": 7, "shortest_Å": 2.6, "mean_Å": 2.72}}, "charge_e": -0.91, "volume_Å³": 22.1, "moment_μB": 0.0, "cell's_moment_μB": 0.3, "atoms_near": "O 1.31 1.80 0.66; Ti 0.54 -0.46 -2.50; Ti -0.20 -1.78 1.95; Ti 0.27 2.51 -0.94; Ti 2.56 0.68 -0.51; Ti -0.53 -2.61 -0.71; Ti -1.76 1.42 1.64; N 1.08 -2.51 0.61; Ti 1.46 0.68 2.36; O -1.79 -2.15 0.76; O 0.03 1.54 -2.68; O -3.16 0.52 0.49; O -0.21 2.03 2.73; N 2.43 -0.16 -2.41; Ti 2.35 -2.42 -1.02; N -1.56 3.17 -0.37"}, "host_atoms_displaced_over_1_Å_at_the_start": {"O": 3, "Ti": 2}, "rise_in_the_cell's_pressure_on_insertion_GPa": 1.23, "estimated_change_at_a_relaxed_volume_eV": {"solution_energy": -0.03, "barrier": -0.13}, "at_the_top": {"neighbours": {"O": {"count": 1, "shortest_Å": 1.94, "mean_Å": 1.94}, "Ti": {"count": 4, "shortest_Å": 2.45, "mean_Å": 2.54}}, "charge_e": -0.17, "volume_Å³": 19.2, "moment_μB": 0.0, "cell's_moment_μB": 0.8}, "moving_most_across_the_top": "the guest", "at_the_end": {"neighbours": {"O": {"count": 1, "shortest_Å": 1.98, "mean_Å": 1.98}, "Ti": {"count": 7, "shortest_Å": 2.52, "mean_Å": 2.64}}, "charge_e": -0.59, "volume_Å³": 18.9, "moment_μB": 0.0}, "jump_Å": 4.95, "neighbours_left_behind": 7, "other_atoms_that_moved_over_1_Å": ["O 2.9", "O 1.1", "O 1.1"], "band": [[0.0, 0.0], [0.6, 0.27], [1.0, 0.48], [1.2, 0.42], [1.7, 0.6], [2.2, 1.44], [3.6, 2.1], [4.6, 1.9], [4.7, 2.04], [5.0, 1.48], [5.0, 0.72]], "other_bands'_tops_eV": ["2.15", "2.54 (unfinished)", "2.85 (unfinished)", "3.89 (unfinished)", "3.94 (unfinished)"], "moved_with_spin": false, "rise_in_the_cell's_pressure_from_start_to_top_GPa": 1.47}}, {"cell": 3, "solution_energy_eV": {"r²SCAN": 1.3, "PBEsol": 1.01, "RPBE": 1.71}, "barrier_eV": {"r²SCAN": 1.21, "PBEsol": 1.23, "RPBE": 0.9}, "top_over_the_element_eV": {"r²SCAN": 2.52, "PBEsol": 2.24, "RPBE": 2.61}, "end_over_start_eV": {"r²SCAN": 1.12, "PBEsol": 1.12, "RPBE": 0.96}, "log10_of_the_hop's_rate_per_s": {"100 °C": {"r²SCAN": -3.5, "PBEsol": -3.7, "RPBE": 0.8, "spread": 4.5}, "400 °C": {"r²SCAN": 4.1, "PBEsol": 3.9, "RPBE": 6.4, "spread": 2.5}}, "in_r²SCAN": {"start's_distance_from_the_void_Å": 0.4, "at_the_start": {"neighbours": {"N": {"count": 2, "shortest_Å": 1.98, "mean_Å": 2.03}, "Ti": {"count": 8, "shortest_Å": 2.5, "mean_Å": 2.76}}, "charge_e": 0.1, "volume_Å³": 15.2, "moment_μB": 0.0, "cell's_moment_μB": 0.3}, "host_atoms_displaced_over_1_Å_at_the_start": {}, "rise_in_the_cell's_pressure_on_insertion_GPa": 0.36, "estimated_change_at_a_relaxed_volume_eV": {"solution_energy": 0.0, "barrier": -0.04}, "at_the_top": {"neighbours": {"O": {"count": 1, "shortest_Å": 2.0, "mean_Å": 2.0}, "Ti": {"count": 5, "shortest_Å": 2.41, "mean_Å": 2.63}}, "charge_e": 0.3, "volume_Å³": 14.5, "moment_μB": 0.0, "cell's_moment_μB": 0.4, "atoms_near": "O -0.14 1.59 -1.21; O -2.29 0.46 0.00; Ti -1.54 -0.26 -1.84; Ti 2.05 -0.94 0.98; N -1.24 -2.04 -0.61; Ti 0.57 1.29 2.13; N 2.23 1.22 0.87; Ti 0.82 -2.29 -1.31; N 2.42 -0.84 -1.04; N 0.84 -2.54 0.86; Ti -1.64 2.46 -0.10; N 0.66 -0.64 2.98; N -0.10 2.96 1.03; Ti 1.40 2.97 -0.38; Ti -3.03 -1.55 0.09; N -1.45 1.19 2.89; Ti -1.54 -0.80 3.09"}, "moving_most_across_the_top": "the guest", "at_the_end": {"neighbours": {"N": {"count": 1, "shortest_Å": 1.89, "mean_Å": 1.89}, "O": {"count": 2, "shortest_Å": 1.91, "mean_Å": 1.93}, "Ti": {"count": 7, "shortest_Å": 2.48, "mean_Å": 2.75}}, "charge_e": 0.77, "volume_Å³": 12.2, "moment_μB": 0.0, "cell's_moment_μB": 0.8}, "jump_Å": 2.94, "neighbours_left_behind": 7, "other_atoms_that_moved_over_1_Å": [], "band": [[0.0, 0.0], [0.0, 0.19], [0.1, 0.29], [0.2, 0.4], [0.7, 0.98], [1.4, 1.19], [1.9, 1.13], [2.3, 1.13], [2.7, 1.13], [2.9, 1.14], [2.9, 1.14]], "band's_warnings": ["neb_end_point"], "other_bands'_tops_eV": ["1.19", "2.24 (unfinished)", "2.55 (unfinished)"], "moved_with_spin": false, "rise_in_the_cell's_pressure_from_start_to_top_GPa": 1.09}}], "run_times": ["a search for paths on the learned potential PET-MAD-S 1.6 (121 atoms): 5,707 s on 16 vCPUs (AMD EPYC).", "r²SCAN relaxations and elastic bands in our DFT code, for a guest in a void, 20 runs (121 atoms): 27 to 98 s each on one H100.", "searches for saddles and their ends with a learned potential, and not DFT, 8 runs (121 atoms): 57 to 125 s each on one shared H100.", "a search for paths on the learned potential PET-MAD-S 1.6, 3 runs (121 atoms): 1,765 to 2,604 s each on 4 vCPUs (AMD EPYC, AMD EPYC 9755).", "searches for lower electronic states, and single points in r²SCAN, PBEsol and RPBE, in our DFT code, 8 runs (120 to 121 atoms): 69 to 225 s each on one H100.", "r²SCAN relaxation of an element's crystal in our DFT code (4 atoms): 44 s on 8 vCPUs (AMD EPYC 9755).", "PBEsol relaxation of an element's crystal in our DFT code (4 atoms): 45 s on 8 vCPUs (AMD EPYC).", "RPBE relaxation of an element's crystal in our DFT code (4 atoms): 47 s on 8 vCPUs (AMD EPYC).", "searches for lower electronic states, and single points in r²SCAN, PBEsol and RPBE, in our DFT code, 3 runs (120 atoms): 40 to 101 s each on one H200."]}